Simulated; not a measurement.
{"formula": "CrRhTe4", "space_group": "P2/m", "property": "electric field gradients and quadrupole couplings", "method": {"name": "r²SCAN+rVV10", "program": "dft", "known_error": "In our tests on 74 crystals, none a known magnet or with a U, 83 quadrupole couplings lay typically 10% from the measured ones, but small ones can be far off, and in four salts with nearly degenerate d orbitals Fe's Mössbauer splittings were mostly 1.6 to 3 times too large."}, "notes": ["The gradients are for atoms at rest. Vzz is the tensor's principal value of largest size. A coupling is the size of eQVzz/h, for the isotope's tabulated quadrupole moment Q (Stone, IAEA, INDC(NDS)-0833, 2021). A site's number counts its element's sites in the structure's order.", "Spin–orbit coupling is left out, which can move the gradients at and beside Te. In our tests it moved some heavy elements' by next to nothing, and Bi's in Bi₂Se₃ by over half.", "The gradients are those of the magnetic state, whose order, uneven filling of the orbitals or slight distortion can give a site a gradient or an asymmetry that the structure's symmetry forbids. Where it makes a site's atoms differ, the largest is given. An NQR line leaves out the hyperfine field of that order, which would split it.", "The remaining notes are on the crystal's structure and ground state.", "r²SCAN+rVV10 can give a metal moments that are too large, or that the real one lacks, and can choose the wrong order."], "caution": "Some of these results are doubtful; see the notes after them.", "structure": {"cell": {"a": 5.744, "b": 3.911, "c": 6.68, "beta": 90.39}, "sites": [["Cr", "1a", 0, 0, 0], ["Rh", "1f", 0, 0.5, 0.5], ["Te", "2m", 0.2512, 0, 0.6597], ["Te", "2n", 0.259, 0.5, 0.1706]], "relaxed_in": "r²SCAN+rVV10", "starting_structure": "a calculated one from the Alexandria database"}, "values": {"sites": {"Cr": {"Vzz_1e21_V_per_m2": -0.34, "asymmetry": 0.91, "Vzz_axis": "along b", "isotope": "53Cr", "quadrupole_coupling_size_MHz": 1.24, "highest_NQR_line_MHz": 0.702}, "Rh": {"Vzz_1e21_V_per_m2": 0.98, "asymmetry": 0.82}, "Te1": {"Vzz_1e21_V_per_m2": -14.3, "asymmetry": 0.25}, "Te2": {"Vzz_1e21_V_per_m2": 16.1, "asymmetry": 0.21}}}, "ground_state": {"method": "r²SCAN+rVV10", "program": "dft", "energy_above_hull_meV_per_atom": 58, "magnetic_order": "antiferromagnetic"}, "notes_on_the_results": {"notes": ["At Cr, a coarser mesh of k-points changes the gradient by 9%.", "By Löwdin's projections, Cr's d orbitals hold 4.94 electrons, and dxy + dx²−y² − (dxz + dyz)/2 − dz² is −0.02, with z along the axis of Vzz. These counts move charge from anions to cations, so they compare only between sites with like neighbours, and to about 0.03 electron. A positive imbalance makes Vzz more positive, but uneven p orbitals, which aren't counted, often outweigh it.", "At Rh, Te1 and Te2, a coarser mesh of k-points may change the gradient by up to a quarter, or by 0.04 × 10²¹ V/m² where it is small.", "Where the asymmetry is near 1, Vzz's sign and axis say little."]}, "run_times": {"this_property": ["r²SCAN+rVV10 single point with electric field gradients, 2 runs (12 atoms, spin-polarised): 68 s (324 k-points) and 2.0 min (616 k-points) on 16 vCPUs (AMD EPYC).", "r²SCAN+rVV10 single point (12 atoms, 324 k-points, spin-polarised): 66 s on 16 vCPUs (AMD EPYC).", "Together these used 67 vCPU-minutes."]}}